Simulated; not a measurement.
{"formula": "PbHoInBr6", "space_group": "P-31c", "property": "effective masses", "method": {"name": "r²SCAN+rVV10 without spin–orbit coupling or phonons, as the bare bands' conductivity masses, averaged over each edge's carriers at 300 K", "program": "Our DFT code and BoltzTraP2 26.3.1", "known_error": "Without spin–orbit coupling, masses in compounds of Tl, Pb, Bi, Po or At can be far off, and in our tests on two lead chalcogenides were about four times the measured ones or more."}, "notes": ["A carrier's mass is the harmonic mean over directions.", "The distance to the next band is the least at one k-point, among the states within 0.1 eV of the edge.", "Spin–orbit coupling on its heavy atoms can change the masses markedly.", "Real 4f levels, which are left out, can lie within the gap, and then take the place of a band edge.", "The remaining notes are on the crystal's structure and ground state.", "Ho is calculated as trivalent, with its 4f electrons held in the core, so their moment and levels are left out. Its PAW file is pslibrary's, regenerated with an added f projector that was set by agreement with VASP.", "The gap in r²SCAN+rVV10 is usually too narrow, but the 4f levels that are left out, above all Pr's and Tb's, can really lie inside a wide gap, and make the real one narrower still.", "With spin–orbit coupling a gap in r²SCAN+rVV10 is usually too narrow, so it needn't be nearer the real one than the gap without.", "The ground state's values with spin–orbit coupling are our DFT code's without it, plus the changes that VASP finds in r²SCAN, since our DFT code can't add it with our PAW files that hold 4f electrons in the core."], "caution": "The crystal's structure or ground state is in some doubt; see the notes after the results.", "structure": {"cell": {"a": 7.524, "c": 13.342}, "sites": [["Pb", "2c", "1/3", "2/3", 0.25], ["Ho", "2d", "2/3", "1/3", 0.25], ["In", "2b", 0, 0, 0], ["Br", "12i", 0.024, 0.3772, 0.6281]], "relaxed_in": "r²SCAN+rVV10", "starting_structure": "a calculated one from the Alexandria database"}, "values": {"electron_mass_mₑ": 1.2, "electron_masses_by_direction_mₑ": {"in the ab plane": 1.1, "along c": 1.5}, "electron_density_of_states_mass_mₑ": 1.8, "effective_density_of_conduction_states_at_300_K_per_cm3": 6e+19, "conduction_bottom_at": "Γ", "distance_to_the_next_conduction_band_eV": 0.0, "hole_mass_mₑ": 1.7, "hole_masses_by_direction_mₑ": {"in the ab plane": 1.1, "along c": 15}, "hole_density_of_states_mass_mₑ": 2.0, "effective_density_of_valence_states_at_300_K_per_cm3": 7.1e+19, "valence_top_at": "Γ", "distance_to_the_next_valence_band_eV": 0.0}, "ground_state": {"method": "r²SCAN+rVV10", "program": "our DFT code", "energy_above_hull_meV_per_atom": 33, "magnetic_order_without_4f_moments": "none"}, "notes_on_the_results": {"notes": ["The remaining notes are on the crystal's structure and ground state.", "The ground state's band edges weren't searched for again with spin–orbit coupling, so its gap with that may be too wide."]}, "run_times": {"this_property": ["Our DFT code, r²SCAN+rVV10 single point with band energies, 6 runs (18 atoms, 18 k-points): from 12 s (bands at 17 k-points) to 70 s (bands at 320 k-points) on 16 vCPUs, summing to 3.1 min.", "BoltzTraP2, band interpolation and Boltzmann transport (18 atoms, 10 bands, 381 irreducible k-points): 11 s on 4 vCPUs (AMD EPYC).", "Together these used 50 vCPU-minutes."]}}